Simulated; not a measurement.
{"formula": "ZrO2", "space_group": "P2_1/c", "property": "point defect", "of": {"defect": "interstitial K"}, "method": {"name": "r²SCAN supercell at one k-point, searched from several starting structures in PBEsol, relaxed in VASP, given its energies by single points in our DFT code, corrected for its size, and set against HSE06's band edges, with VASP's changes of energy in a larger supercell of 144 atoms", "program": "VASP 6.6.1 for the supercells' structures, with our DFT code for their energies, our DFT code for the band edges and the permittivity, our DFT code for the search for higher spins, and pydefect 0.10.1 for the correction", "known_error": "This sort of defect wasn't checked systematically, but donors' levels deeper than 0.1 eV were 0.4 eV from measured ones on average, and anion vacancies' 0.6 eV; formation energies were 0.5 eV off for Schottky and Frenkel pairs, nearly all in halides, and a like calculation of neutral oxygen vacancies was 0.8 eV off; those tests had no larger supercell. All those tests but the oxygen vacancies' had VASP's energies for the supercells, and not our DFT code's. For those energies the cells weren't relaxed again in our DFT code, which would usually change the energies only slightly. A capture's relaxation and emission peak are more sensitive to that."}, "notes": ["Charges from +1 to −1 were calculated, in a supercell of 72 atoms whose images lie 9.6 Å apart. There, at one mean-value k-point, away from Γ, VASP relaxed 16 defect structures with PBEsol, and then, with r²SCAN, the best at each charge that the defect held. A relaxation stops, often at its first step in the second functional, once it is predicted to gain under 4 meV more in the first or 8 meV in the second, and that gain is counted. One that runs out of steps may have up to 50 meV left. The size correction (after Kumagai and Oba) uses a static permittivity of 17 to 23 by axis.", "O₂ is taken as no richer than at 1000 K and 1 bar, and all else is at 0 K.", "Only its likeliest places were calculated, so a lower one may have been missed. Only the nearest neighbours are listed, so longer bonds may be left out. HSE06 often makes so wide a gap too narrow, by a few tenths of an eV or, in the widest, by over 2 eV, so levels may lie further from one edge or both than is given, and one just inside the true gap may be missed. The edges' error also passes into the formation energies of charged states, and of those with a shallow or localised carrier.", "The remaining notes are on the crystal's structure and ground state.", "The gap in r²SCAN is typically 20 to 30% too narrow, by our tests."], "caution": "Some of these results are doubtful; see the notes after them.", "values": {"host_band_gap_eV": 5.21, "stable_charges": [1, 0], "further_charges_may_be_stable": true, "transition_levels": [{"charges": "+1/0", "above_valence_band_eV": 4.5, "below_conduction_band_eV": 0.7, "kind": "electron localised at the defect"}], "formation_energy_with_fermi_level_at_valence_band_top_eV": {"+1": 1.13, "0": 5.63}, "formation_energy_with_fermi_level_in_mid_gap_eV": 3.73, "growth_for_these_energies": {"favours_the_defect": "most", "chemical_potentials_from_elements_at_0_K_eV": {"K": -0.01}, "in_equilibrium_with": ["solid ZrO (structure by analogy)", "solid K₄Zr₅O₁₂ from the Materials Project"]}, "unpaired_electrons": {"+1": 0, "0": 1}, "capture_of_a_carrier": {"charge_before": 0, "captures": "hole", "zero_phonon_line_eV": 4.5, "relaxation_energy_eV": 0.59, "mean_phonon_energy_meV": 71, "huang_rhys_factor": 8.3, "classical_barrier_to_nonradiative_capture_eV": 6.52, "emission_peak_if_radiative_eV": 3.92, "emission_width_at_300_K_eV": 0.51}}, "structure": {"cell": {"a": 5.154, "b": 5.225, "c": 5.332, "beta": 99.41}, "sites": [["Zr", "4e", 0.2239, 0.0422, 0.2903], ["O", "4e", 0.0503, 0.7427, 0.5222], ["O", "4e", 0.4313, 0.1674, 0.6551]], "relaxed_in": "r²SCAN", "starting_structure": "a measured one from the Crystallography Open Database"}, "ground_state": {"method": "r²SCAN", "program": "our DFT code", "energy_above_hull_meV_per_atom": 0, "magnetic_order": "none"}, "notes_on_the_results": {"notes": ["Aligned by the mean electrostatic potential, HSE06's valence-band top lies 0.70 eV below r²SCAN's, and its conduction-band bottom 0.36 eV above r²SCAN's, whose gap is 4.15 eV with the supercell's settings. Unless it is said below, a deep level stays put while those edges move, so its depth changes by that edge's shift.", "The formation energies and levels are from single points in our DFT code with r²SCAN, at the same k-point, on the structures that VASP relaxed: the perfect cell's and the defect's at charges of +1, 0 and −1, and also as the trapped electron distorts it. The elements' energies are our DFT code's too, as the chemical potentials are. The structures, the spins, the orbitals that decide which states count, the changes in the larger supercell and the relaxation that follows a capture are VASP's. So are r²SCAN's own gap and band edges above, and the energy by which the perfect crystal traps a carrier, which therefore compares only roughly with the energies here.", "With r²SCAN, VASP also relaxed the states that are stable or nearly so in a larger supercell, of 144 atoms whose images lie 12.5 Å apart, and corrected them likewise. That changed their energies by +0.01 eV at +1, 0.00 eV at 0, +0.03 eV at 0 with the electron trapped and −0.02 eV at −1. The results include those changes, while the structures, the relaxation that follows a capture and any other state's energy are the first cell's. Counting from the valence-band top, the first cell alone gave (+1/0) at 4.48 eV.", "At the level (+1/0) the electron is localised on a single Zr (one with 7 O neighbours). Its energy is taken from the orbital that it fills, in the distorted cell with that orbital empty, since r²SCAN would spread it out, and moves with the conduction-band bottom from r²SCAN to HSE06. It isn't known whether the defect can turn negative.", "At a charge of +1, it has 7 O at 2.27 to 2.72 Å and 2 Zr at 2.56 to 2.73 Å. At a charge of 0 the defect has the localised electron. 49% of its orbital is on one Zr, with 14% on one K and 6% on another Zr, up to 5.1 Å away. The first Zr's 7 bonds to O, of 2.05 to 2.28 Å, lengthen by between 0.01 and 0.08 Å.", "From its element at 0 K, whatever else that would form, it costs 0.01 eV less.", "Where a closed shell's last filled and first empty orbitals lay close in energy and were at least partly localised, our DFT code relaxed it in r²SCAN both without spin and as a triplet, in the first supercell. For the charge of −1, where they lay 0.19 eV apart, the triplet was then relaxed in VASP too, and there it lies 0.41 eV lower than the closed shell once the spread carriers have moved with the band edges (0.05 eV lower before), and so takes its place. The spins' order may differ in the larger supercell, where they weren't compared. No state with opposed spins and no net moment was sought.", "At a charge of 0 the defect can capture a hole from the valence-band top, which frees 4.50 eV. The atoms then move, by 1.1 amu^½ Å in mass-weighted distance, and give 0.59 eV to phonons, so the emission peaks at 3.92 eV. Of that relaxation, 0.31 eV is the correction for the cell's size, mostly for the ions' polarisation beyond it. The motion and its forces are only those within the cell. By the forces that set off that motion, the phonons' mean energy is 71 meV, and so the Huang–Rhys factor is 8.3. That makes the band 0.48 eV wide at half its height in the cold, and 0.51 eV at 300 K. The two states' parabolas cross 6.5 eV up, which is the classical barrier to capture without light. Any error in HSE06's gap passes into these energies. Stiff modes rule the phonons' mean energy, so the Huang–Rhys factor is a lower bound. The hole is taken from its band's edge, though by this method it first traps itself in this crystal, by 0.38 eV, which would lower the zero-phonon line by as much. In our tests in GaN, this method's emission peaks were 0.15 to 0.9 eV too low.", "This method gives each carrier all of its band edge's move from r²SCAN to HSE06, or none of it, though a carrier may really take a part. Carriers in a wide orbital are given all of it, which raises the calculated state by 0.4 eV at a charge of −1, and may be too much. So the energy at a charge of −1 turns on that, and isn't settled.", "These numbers aren't settled, and are only for information. With the Fermi level at the valence-band top, the formation energy came out at 11.05 eV at a charge of −1."]}, "run_times": {"this_property": ["Our DFT code, r²SCAN single point, 6 runs: from 8 s (12 atoms, 72 k-points) to 48 s (73 atoms, 1 k-point, charged cell) on 4 vCPUs, summing to 3.1 min.", "Our DFT code, HSE06 single point with band energies (12 atoms, 40 k-points, bands at 5 k-points): 29 s on 16 vCPUs (AMD EPYC).", "Our DFT code, r²SCAN single point with band energies, 2 runs (12 atoms, 126 k-points): 7 s (bands at 4 k-points) and 22 s (bands at 16 k-points) on 4 vCPUs.", "Our DFT code, r²SCAN DFPT Γ-point phonons, permittivity and Born charges with their ground state (12 atoms, 72 k-points, further k-points of its own for the field's response): 28 s on 16 vCPUs (Intel Xeon).", "pydefect, finite-size charge corrections, 29 runs: 2 to 11 s each on 4 vCPUs, summing to 75 s.", "Our DFT code, r²SCAN relaxation of a supercell's atoms, to compare its spins, 2 runs (73 atoms, 1 k-point): 80 s (3 steps) and 4.0 min (spin-polarised, 5 steps) on 4 vCPUs (Intel Xeon).", "Its runs, timed or not, include those on the perfect crystal, and any on an element, but not those behind its hull of competing phases."]}}